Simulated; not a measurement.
{"stack_from_the_bottom_up": "MoSi2(110) | about 12 Cl atoms per nm² | MoSi2(110)", "subject": "The electrical resistance and the adhesion of a join that holds foreign atoms, such as an etch, a precursor or the air leaves, as at the floor of a via in a chip's wiring.", "series": ["Conductors on both sides of about 12 Cl atoms per nm² (what changes is the conductor)", "Cl between two crystals of MoSi2(110) (what changes is its amount)", "About 12 foreign atoms per nm² between two crystals of MoSi2(110) (what changes is their element)"], "method": {"structure": "Plane-wave PAW r²SCAN in our DFT code, at 0 K, with a smooth cutoff centred on 450 eV and no spin–orbit coupling. The slab has 131 atoms and 71 Å², with vacuum beyond it and a dipole correction. Its crystals share one plane lattice, at which each bulk was relaxed along the normal. Each lead's outer planes keep that bulk's spacing, and the upper ones move as one block. The rest was relaxed with 12 k-points in the plane and 0.2 eV of Gaussian smearing, with spin. The candidate forms were ranked without spin, and only the lowest few were tried with it.", "search": "The learned potentials PET-MAD-XS and PET-MAD proposed forms, in 945 relaxations and short anneals. Those varied each crystal's translation and twin, the foreign atoms' places, those of a compound's unlike atoms, and the number of each lead's atoms at its face (by whole formula units), which come from or go to its bulk. 2 of 4 independent searches ended within 0.01 J/m² of PET-MAD's lowest. r²SCAN relaxed 13 forms, and the lowest that kept both leads' crystals whole is given, whose start PET-MAD had put 0.07 J/m² over its own. The faces, their orientation and the repeat were chosen, and the foreign atoms were kept at the join and from forming a gas's molecules, so their loss wasn't tried.", "resistance": "Landauer transmission at zero bias between two semi-infinite perfect crystals, from plane-wave PAW DFT in our DFT code, in r²SCAN, PBEsol and LDA, all on one structure. The junction's potential comes from a slab of 251 atoms, with about 15 Å or more of each crystal, k-points that span 38 Å or more, a Gaussian smearing of 0.1 eV and no search for lower electronic states. Each crystal's potential comes from a bulk run of its own. The plane waves fade out smoothly around 450 eV in r²SCAN, 390 eV in PBEsol and 450 eV in LDA. The conductance per area, G, is averaged over the electrons' energies at 300 K, with the atoms at rest, and is summed over 1,411 inequivalent k-points in r²SCAN, which the program refined. With G₁ and G₂ the perfect crystals' ballistic conductances, the specific resistance is 1/G − (1/G₁ + 1/G₂)/2, a formula that takes the arriving electrons' directions to be randomised. G is both spins' sum, as if they mixed freely in the crystals. 1 fΩ m² is 10⁻¹⁵ Ω m².", "adhesion": "The work of separation is the least that was found for a cut at the join, with the foreign atoms free to take any place on either face, so a fast crack may need more. The leads' atoms only relax after each such move, though that can rebuild a face. None comes from or goes to the bulk on parting, so the faces keep any vacancies of the join. The potentials relaxed 1,407 partings, and r²SCAN their best 6. Those came from two independent searches, whose works differed by 0.15 J/m². They tried other places for the foreign atoms only in cuts that ran among them or within about a plane of the nearest, though then from any depth, and only relaxed the other cuts. Each half keeps the stack's plane lattice, and was shaken and relaxed by r²SCAN, with no other search for reconstructions. The energies are single points with 28 k-points and 0.15 eV of smearing, extrapolated to none, each with a search for lower electronic states, which tries other magnetic orders in r²SCAN only. PBEsol and RPBE use r²SCAN's structures, scaled evenly to their own mean volume of the two leads."}, "checks_and_errors": {"resistance": "This method missed its lab check. On sharp joins of 27 pairs of elemental metals, the main method differed from the resistances measured in cold, mostly sputtered multilayers by a factor of 1.8 on average, with 16 too high, and several off by over threefold. A magnet counted by a quarter of the sum of its two spins' resistances. Without the 4 pairs that mix most in those samples the mean factor was 1.6. Where two pairs' measurements differ by over 75%, it ordered them rightly 83% of the time. Through a layer of h-BN it was many orders of magnitude under the one measurement, whose transferred sheet may not have been in clean contact. We found no usable measurement for a conducting liner, a residue or a compound's join. As a second code, SIESTA with TBtrans repeated 88 of our smaller junctions in PBEsol, on the same structures and by the same formula. Of those, 53 had a liner or residue, and 81 were drawn at random. It gave no result on 2 more. It hadn't finished 2 more. Our DFT code's whole resistance differed from SIESTA's by a median 1.9%, and by at most 17%.", "adhesion": "Works of adhesion missed our lab check, on 12 similar pairs, nearly all with Cu. Clean cells at 0 K differed from the measurements, most of which were made hot, by 99% of their size on average (10 too high).", "our_tests_of_these_stacks": "In 12 stacks, longer leads with refined k-points moved the resistance by under 4%, but by 9% through graphene. In eight, denser k-points moved the work by under 1%. The structure is far less sure. Nearly tied forms have differed twofold in resistance. In ten such joins a repeat of 1.6 to 2 times the area, with nearly the same amount, changed the resistance by a median 11% and by up to 33%. It changed the work by a median 11% and by up to 43%, except that the weakest join's doubled. Those changes include any misses of the searches. In 12 drawn at random, a search of twice the effort from another seed ended over 0.01 J/m² lower twice and higher twice, by up to 0.09 J/m² (about 4% of a typical work). ", "limits": "A join with foreign atoms is in the lowest form that was found with the conductors' faces free to rearrange, and not as a process would leave it. Leads of one conductor are aligned or twinned, so their clean join has no ordinary grain boundary and little or no resistance, whereas two conductors' has its own. The repeat is too small for wide islands. Semilocal functionals can make an oxide or a halide conduct too well."}, "layers_in_r²SCAN": {"lower MoSi2": {"crystal": "C11b", "surface_cells": 4, "principal_strains_in_the_plane_percent": [0.0, 0.0], "strain_along_the_normal_percent": 0.0}, "Cl": {"atoms": {"Cl": 8}, "atoms_per_nm2": 11.3, "range_of_their_heights_A": 2.42}, "upper MoSi2": {"crystal": "C11b", "surface_cells": 4, "principal_strains_in_the_plane_percent": [0.0, 0.0], "strain_along_the_normal_percent": 0.0, "least_angle_between_its_closest_rows_and_those_of_the_crystal_below_deg": 0}, "the_conductor's_atoms_at_the_join_beyond_two_perfect_faces": 3}, "resistance": {"by_method": {"r²SCAN": {"specific_resistance_fOhm_m2": 131, "conductance_per_fOhm_m2": 0.007129, "perfect_crystal's_ballistic_conductance_per_fOhm_m2": 0.113, "percent_of_channels_reflected": 93.7, "specific_resistance_by_spin_fOhm_m2": {"up": 244, "down": 284}, "program's_estimate_of_the_k_sum's_error_in_the_conductance_percent": 1.0}, "PBEsol": {"specific_resistance_fOhm_m2": 80.6, "conductance_per_fOhm_m2": 0.01126, "perfect_crystal's_ballistic_conductance_per_fOhm_m2": 0.121, "percent_of_channels_reflected": 90.7, "specific_resistance_by_spin_fOhm_m2": {"up": 170, "down": 153}, "program's_estimate_of_the_k_sum's_error_in_the_conductance_percent": 1.0}, "LDA": {"specific_resistance_fOhm_m2": 73.2, "conductance_per_fOhm_m2": 0.01228, "perfect_crystal's_ballistic_conductance_per_fOhm_m2": 0.122, "percent_of_channels_reflected": 89.9, "specific_resistance_by_spin_fOhm_m2": {"up": 176, "down": 126}, "program's_estimate_of_the_k_sum's_error_in_the_conductance_percent": 1.0}}, "range_across_methods_as_percent_of_their_mean": 61.2, "what_it_adds_to_a_via_of_10_by_10_nm_in_r²SCAN_ohm": 1310, "spin": "r²SCAN's resistance is with spin, and with moments of up to 0.9 μB at or near the join. Without spin the same structure has 71.3 fΩ m² (46% less). PBEsol and LDA kept moments too, so the value without spin needn't be the truer one.", "r²SCAN_without_spin": {"specific_resistance_fOhm_m2": 71.3, "conductance_per_fOhm_m2": 0.01248, "perfect_crystal's_ballistic_conductance_per_fOhm_m2": 0.113, "percent_of_channels_reflected": 89.0, "program's_estimate_of_the_k_sum's_error_in_the_conductance_percent": 1.0, "doubts": ["Some of these results are doubtful; see the notes after them."], "notes_on_the_results": {"doubts": ["In r²SCAN: a crystal has few channels. "]}}}, "adhesion": {"the weakest cut": {"work_of_separation_J_m2": {"r²SCAN": 0.13, "PBEsol": 0.15, "RPBE": -0.09}, "Cl_atoms_on_each_half": {"lower": 5, "upper": 3}, "outer_layers_of_each_relaxed_half_ending_at_its_face": {"lower": "8 Si + 4 Mo / 2 Cl + 2 Si + 1 Mo (over 0.8 Å) / 3 Cl", "upper": "8 Si + 4 Mo / 3 Cl"}, "work_functions_of_the_parted_faces_in_r²SCAN_eV": {"lower half": 5.19, "upper half": 6.22}}}, "other_low_forms": [{"r²SCAN_energy_over_the_given_form_J_m2": 0.059, "the_conductor's_atoms_at_the_join_beyond_two_perfect_faces": 0, "r²SCAN_specific_resistance_fOhm_m2": 1240, "spin": "Unlike the given form's, its transmission has no moments.", "doubts": ["Some of these results are doubtful; see the notes after them."], "notes_on_the_results": {"doubts": ["In r²SCAN: a crystal has few channels. ", "In r²SCAN: under 1% of the channels pass, so this is tunnelling, for which the method gives only trends and orders of magnitude."]}}, {"r²SCAN_energy_over_the_given_form_J_m2": 0.06, "the_conductor's_atoms_at_the_join_beyond_two_perfect_faces": 0, "r²SCAN_specific_resistance_fOhm_m2": 1010, "spin": "Unlike the given form's, its transmission has no moments.", "doubts": ["Some of these results are doubtful; see the notes after them."], "notes_on_the_results": {"doubts": ["In r²SCAN: a crystal has few channels. ", "In r²SCAN: under 1% of the channels pass, so this is tunnelling, for which the method gives only trends and orders of magnitude."]}}], "with_copper_for_comparison": {"Cu(111) | about 12 Cl atoms per nm² | Cu(111)": {"specific_resistance_fOhm_m2": {"r²SCAN": 182, "PBEsol": 129, "LAK": 200}, "work_of_separation_J_m2": {"r²SCAN": 0.04, "PBEsol": 0.02, "RPBE": -0.03}}}, "bonds_and_charges_in_r²SCAN": {"Cl": {"its_atoms": {"Cl": {"atoms": 8, "mean_bader_charge_e": -0.66, "mean_hirshfeld_moment_muB": 0.02}}, "their_neighbours": {"Cl-Si": {"shortest_A": 2.15, "within_2.56_A": {"for_each_atom": 0.5, "mean_A": 2.18}}, "Cl-Cl": {"shortest_A": 3.13}, "Cl-Mo": {"shortest_A": 2.4, "within_2.96_A": {"for_each_atom": 1.4, "mean_A": 2.56}}}, "the_leads'_atoms_within_its_range_of_heights": {"Si": {"atoms": 1, "mean_bader_charge_e": 1.67, "mean_hirshfeld_moment_muB": 0.02}}, "the_leads'_atoms_that_it_touches_beyond_that_range": {"Mo": {"atoms": 9, "mean_bader_charge_e": 0.39, "mean_hirshfeld_moment_muB": 0.1}, "Si": {"atoms": 1, "mean_bader_charge_e": 0.44, "mean_hirshfeld_moment_muB": 0.02}}}, "the leads' deeper relaxed planes": {"lower MoSi2": {"Si": {"atoms": 16, "mean_bader_charge_e": -0.08, "mean_hirshfeld_moment_muB": 0.0}, "Mo": {"atoms": 8, "mean_bader_charge_e": 0.15, "mean_hirshfeld_moment_muB": 0.0}}, "upper MoSi2": {"Mo": {"atoms": 8, "mean_bader_charge_e": 0.15, "mean_hirshfeld_moment_muB": 0.0}, "Si": {"atoms": 16, "mean_bader_charge_e": -0.08, "mean_hirshfeld_moment_muB": 0.0}}}, "net_bader_charge_e_per_nm2": {"Cl": -7.5}}, "notes": ["From the bottom up, the repeat's layers of atoms around the Cl are 8 Si + 4 Mo / 4 Cl + 1 Mo + 1 Si (over 0.6 Å) / 1 Si / 4 Cl / 8 Si + 4 Mo, with 2.4, 1.1, 1.3 and 2.6 Å between their mean heights. One plane there is crossed by no bond of under 3.0 Å between the leads' atoms.", "On parting, 1 Si of the leads moved by over 1 Å (up to 2.0), and the work includes whatever that rebuilding gains.", "A small or negative work, as in r²SCAN and RPBE, is unsure, since these methods have no long-range dispersion and only r²SCAN relaxed the gap. A negative one can mean that the rearranged halves lie lower, or that the faces repel at that gap in that method.", "In r²SCAN, PBEsol and LDA: a crystal has few channels. ", "The largest moment between the leads is 0.9 μB in r²SCAN, 0.7 μB in PBEsol and 0.6 μB in LDA.", "r²SCAN found moments of up to 0.9 μB in the stack and 1.1 μB in the lower half, counting the slab's far faces.", "PBEsol found moments of up to 0.7 μB in the stack and 0.7 μB in the lower half, counting the slab's far faces.", "RPBE found moments of up to 0.8 μB in the stack and 0.9 μB in the lower half, counting the slab's far faces."], "structure": {"about": "The relaxed slab. Its first 24 atoms and its next 24 are perfect crystal, which the lower and the upper lead continue.", "cell_A": [[9.0347, 0.0, 0.0], [4.4961, 7.8366, 0.0], [0.0, 0.0, 40.0]], "atoms_A": [["Si", 2.268, 1.314, 8.764], ["Si", 9.034, 5.232, 8.764], ["Si", 6.786, 1.314, 8.764], ["Si", 4.516, 5.232, 8.764], ["Si", 9.014, 2.604, 8.764], ["Si", 6.745, 6.523, 8.764], ["Si", 4.497, 2.604, 8.764], ["Si", 11.262, 6.523, 8.764], ["Mo", 0.0, 0.0, 8.764], ["Mo", 6.765, 3.918, 8.764], ["Mo", 4.517, 0.0, 8.764], ["Mo", 2.248, 3.918, 8.764], ["Si", 10.168, 3.273, 6.5], ["Si", 7.899, 7.191, 6.5], ["Si", 5.651, 3.273, 6.5], ["Si", 12.417, 7.191, 6.5], ["Si", 7.88, 4.564, 6.5], ["Si", 1.114, 0.645, 6.5], ["Si", 3.362, 4.564, 6.5], ["Si", 5.632, 0.645, 6.5], ["Mo", 7.9, 1.959, 6.5], ["Mo", 5.631, 5.877, 6.5], ["Mo", 3.383, 1.959, 6.5], ["Mo", 10.148, 5.877, 6.5], ["Mo", 6.665, 6.366, 29.611], ["Mo", 8.935, 2.448, 29.611], ["Mo", 11.183, 6.366, 29.611], ["Mo", 4.417, 2.448, 29.611], ["Si", 6.686, 3.761, 29.611], ["Si", 4.416, 7.68, 29.611], ["Si", 2.168, 3.761, 29.611], ["Si", 8.934, 7.68, 29.611], ["Si", 4.397, 5.052, 29.611], ["Si", 6.666, 1.134, 29.611], ["Si", 8.914, 5.052, 29.611], ["Si", 2.149, 1.134, 29.611], ["Mo", 1.035, 0.488, 31.875], ["Mo", 7.8, 4.407, 31.875], ["Mo", 5.552, 0.488, 31.875], ["Mo", 3.283, 4.407, 31.875], ["Si", 5.551, 5.72, 31.875], ["Si", 7.82, 1.802, 31.875], ["Si", 10.068, 5.72, 31.875], ["Si", 3.303, 1.802, 31.875], ["Si", 12.297, 7.011, 31.875], ["Si", 5.532, 3.093, 31.875], ["Si", 7.78, 7.011, 31.875], ["Si", 10.049, 3.093, 31.875], ["Si", 10.204, 3.276, 15.49], ["Si", 7.866, 7.309, 15.654], ["Si", 5.57, 3.232, 15.691], ["Si", 12.427, 7.194, 15.445], ["Si", 7.951, 4.512, 15.569], ["Si", 1.092, 0.645, 15.468], ["Si", 3.348, 4.562, 15.466], ["Si", 5.625, 0.653, 15.515], ["Mo", 7.914, 1.944, 15.549], ["Mo", 5.602, 5.884, 15.533], ["Mo", 3.353, 1.978, 15.461], ["Mo", 10.203, 5.85, 15.493], ["Si", 9.032, 5.234, 13.307], ["Si", 2.266, 1.309, 13.277], ["Si", 4.526, 5.231, 13.311], ["Si", 6.78, 1.312, 13.31], ["Si", 6.761, 6.52, 13.339], ["Si", 9.014, 2.598, 13.308], ["Si", 11.266, 6.524, 13.274], ["Si", 4.508, 2.61, 13.31], ["Mo", 6.769, 3.914, 13.326], ["Mo", 0.003, 0.003, 13.249], ["Mo", 2.25, 3.919, 13.251], ["Mo", 4.522, -0.004, 13.287], ["Si", 7.896, 7.187, 11.027], ["Si", 10.162, 3.271, 11.02], ["Si", 12.412, 7.188, 11.015], ["Si", 5.65, 3.271, 11.031], ["Si", 1.121, 0.646, 11.016], ["Si", 7.881, 4.563, 11.043], ["Si", 5.632, 0.647, 11.036], ["Si", 3.372, 4.566, 11.023], ["Mo", 5.637, 5.873, 11.027], ["Mo", 7.896, 1.963, 11.024], ["Mo", 10.146, 5.876, 11.016], ["Mo", 3.386, 1.958, 11.018], ["Mo", 1.043, 0.487, 22.81], ["Mo", 7.776, 4.403, 22.849], ["Mo", 5.533, 0.529, 22.877], ["Mo", 3.31, 4.372, 22.882], ["Si", 5.558, 5.73, 22.874], ["Si", 7.834, 1.814, 22.853], ["Si", 10.098, 5.74, 22.782], ["Si", 3.299, 1.8, 22.921], ["Si", 12.255, 6.99, 22.815], ["Si", 5.542, 3.097, 22.929], ["Si", 7.78, 6.991, 22.852], ["Si", 10.021, 3.106, 22.842], ["Mo", 8.936, 2.446, 25.09], ["Mo", 6.664, 6.371, 25.097], ["Mo", 4.415, 2.447, 25.122], ["Mo", 11.18, 6.365, 25.072], ["Si", 4.414, 7.679, 25.052], ["Si", 6.696, 3.769, 25.085], ["Si", 8.935, 7.682, 25.07], ["Si", 2.167, 3.762, 25.069], ["Si", 6.663, 1.133, 25.069], ["Si", 4.393, 5.051, 25.076], ["Si", 2.14, 1.129, 25.082], ["Si", 8.916, 5.054, 25.049], ["Mo", 7.802, 4.407, 27.346], ["Mo", 1.032, 0.489, 27.349], ["Mo", 3.279, 4.412, 27.348], ["Mo", 5.554, 0.484, 27.347], ["Si", 7.818, 1.798, 27.351], ["Si", 5.546, 5.721, 27.353], ["Si", 3.297, 1.8, 27.359], ["Si", 10.064, 5.718, 27.348], ["Si", 5.536, 3.096, 27.36], ["Si", 12.3, 7.014, 27.346], ["Si", 10.052, 3.096, 27.352], ["Si", 7.784, 7.013, 27.353], ["Cl", 1.075, 0.472, 20.415], ["Cl", 5.194, 5.854, 17.999], ["Cl", 3.12, 1.905, 18.034], ["Cl", 8.146, 2.02, 18.03], ["Cl", 7.606, 4.451, 20.242], ["Cl", 10.398, 5.932, 18.095], ["Cl", 3.597, 4.054, 20.256], ["Cl", 5.363, 0.991, 20.17], ["Si", 4.844, 2.755, 18.997], ["Si", 8.303, 5.976, 17.459], ["Mo", 6.759, 3.984, 17.756]]}, "run_times": ["r²SCAN relaxation of a bulk crystal, in our DFT code (3 atoms): 11 s on 16 vCPUs (AMD EPYC).", "r²SCAN relaxation of the bulk crystals on their common plane lattice, in our DFT code (3 atoms): 27 s on 16 vCPUs (AMD EPYC).", "search for the stack's forms with the learned potentials PET-MAD-XS and PET-MAD, 4 runs (128 atoms): 2,135 to 2,679 s each on 16 vCPUs (AMD EPYC, Intel Xeon).", "r²SCAN relaxation of the stack, in our DFT code, 13 runs (128 to 131 atoms): 128 to 1,641 s each on 16 vCPUs (AMD EPYC, Intel Xeon).", "r²SCAN single point of a strained bulk crystal, in our DFT code (3 atoms): 40 s on 16 vCPUs (AMD EPYC).", "r²SCAN single point, in our DFT code, 4 runs (128 to 131 atoms): 42 to 63 s each on one H100.", "r²SCAN relaxation of the stack, in our DFT code (131 atoms): 22 s on one H100.", "search for the weakest cut with the learned potentials PET-MAD-XS and PET-MAD, 2 runs (131 atoms): 450 to 846 s each on 16 vCPUs (AMD EPYC).", "r²SCAN relaxation of one of the parted halves, in our DFT code, 13 runs (62 to 69 atoms): 85 to 212 s each on 16 vCPUs (AMD EPYC, Intel Xeon).", "r²SCAN single point, in our DFT code, 3 runs (63 to 68 atoms): 498 to 1,008 s each on 16 vCPUs (AMD EPYC, Intel Xeon).", "PBEsol relaxation of a bulk crystal, in our DFT code (3 atoms): 13 s on 16 vCPUs (AMD EPYC).", "PBEsol single point, in our DFT code, 2 runs (63 to 68 atoms): 236 to 455 s each on 16 vCPUs (Intel Xeon).", "RPBE relaxation of a bulk crystal, in our DFT code (3 atoms): 14 s on 16 vCPUs (AMD EPYC).", "RPBE single point, in our DFT code, 2 runs (63 to 68 atoms): 238 to 440 s each on 16 vCPUs (AMD EPYC, Intel Xeon).", "PBEsol single point, in our DFT code (131 atoms): 19 s on one H100.", "RPBE single point, in our DFT code (131 atoms): 19 s on one H100.", "r²SCAN transmission in our DFT code, 8 runs (248 to 251 atoms): 85 to 2,811 s each on one H100.", "PBEsol transmission in our DFT code, 2 runs (251 atoms): 180 to 919 s each on one H100.", "LDA transmission in our DFT code, 2 runs (251 atoms): 183 to 1,018 s each on one H100."]}